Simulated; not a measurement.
{"formula": "Ti4InGe7", "space_group": "I-4m2", "property": "electric field gradients and quadrupole couplings", "method": {"name": "r²SCAN", "program": "dft", "known_error": "In our tests on 74 crystals, 83 quadrupole couplings of various elements lay typically 10% from the measured ones, and within 25% four times in five, though small ones can be far off."}, "notes": ["The gradients are for atoms at rest. Vzz is the tensor's principal value of largest size. A coupling is the size of eQVzz/h, for the isotope's tabulated quadrupole moment Q (Stone, IAEA, INDC(NDS)-0833, 2021). A site's number counts its element's sites in the structure's order.", "Spin–orbit coupling is left out, which can move the gradients at and beside In. In our tests it moved some heavy elements' by next to nothing, and Bi's in Bi₂Se₃ by over half."], "structure": {"cell": {"a": 3.721, "c": 28.746}, "sites": [["Ti", "4e", 0, 0, 0.1787], ["Ti", "4f", 0, 0.5, 0.0777], ["In", "2a", 0, 0, 0], ["Ge", "2b", 0, 0, 0.5], ["Ge", "2c", 0, 0.5, 0.25], ["Ge", "2d", 0, 0.5, 0.75], ["Ge", "4e", 0, 0, 0.3436], ["Ge", "4f", 0, 0.5, 0.5941]], "relaxed_in": "r²SCAN", "starting_structure": "a guess, made by putting other elements into another crystal's structure, and relaxing or resizing it with learned potentials"}, "values": {"sites": {"Ti1": {"Vzz_1e21_V_per_m2": -0.9, "asymmetry": 0.08, "isotope": "49Ti", "quadrupole_coupling_size_MHz": 5.38, "highest_NQR_line_MHz": 1.15}, "Ti2": {"Vzz_1e21_V_per_m2": -0.88, "asymmetry": 0.44, "isotope": "49Ti", "quadrupole_coupling_size_MHz": 5.24, "highest_NQR_line_MHz": 1.1}, "In": {"Vzz_1e21_V_per_m2": -2.41, "asymmetry": 0.0, "Vzz_axis": "along c", "isotope": "115In", "quadrupole_coupling_size_MHz": 45.0, "highest_NQR_line_MHz": 7.51}, "Ge1": {"Vzz_1e21_V_per_m2": -0.94, "asymmetry": 0.0, "isotope": "73Ge", "quadrupole_coupling_size_MHz": 4.47, "highest_NQR_line_MHz": 0.745}, "Ge2": {"Vzz_1e21_V_per_m2": -8.71, "asymmetry": 0.0, "isotope": "73Ge", "quadrupole_coupling_size_MHz": 41.3, "highest_NQR_line_MHz": 6.88}, "Ge3": {"Vzz_1e21_V_per_m2": -8.76, "asymmetry": 0.0, "isotope": "73Ge", "quadrupole_coupling_size_MHz": 41.5, "highest_NQR_line_MHz": 6.92}, "Ge4": {"Vzz_1e21_V_per_m2": 12.3, "asymmetry": 0.43, "isotope": "73Ge", "quadrupole_coupling_size_MHz": 58.5, "highest_NQR_line_MHz": 9.61}, "Ge5": {"Vzz_1e21_V_per_m2": 14.0, "asymmetry": 0.37, "isotope": "73Ge", "quadrupole_coupling_size_MHz": 66.4, "highest_NQR_line_MHz": 11.0}}}, "ground_state": {"method": "r²SCAN", "program": "dft", "energy_above_hull_meV_per_atom": 78, "magnetic_order": "none"}, "notes_on_the_results": {"notes": ["By Löwdin's projections, In's p orbital along the axis of Vzz holds 0.82 electrons, and the two across it 0.66 each on average. These counts move charge from anions to cations, so they compare only between sites with like neighbours, and to about 0.03 electron. In our tests an imbalance of under 0.2 electron followed the gradient poorly.", "At Ti1, Ti2, Ge1, Ge2, Ge3, Ge4 and Ge5, a coarser mesh of k-points may change the gradient by up to a quarter, or by 0.04 × 10²¹ V/m² where it is small."]}, "run_times": {"this_property": ["r²SCAN single point with electric field gradients (12 atoms, 1,152 k-points): 39 s on 16 vCPUs (Intel Xeon).", "r²SCAN single point with electric field gradients (12 atoms, 484 k-points): 32 s on 4 vCPUs (Intel Xeon).", "r²SCAN single point (12 atoms, 484 k-points): 69 s on 4 vCPUs (Intel Xeon).", "Together these used 17 vCPU-minutes."]}}